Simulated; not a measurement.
{"material": "amorphous Ge₀.₇B₀.₃O₁.₁₃N₀.₄₈ on 4H-SiC", "family": "amorphous insulators on GaN and silicon carbide", "design": {"channel": "4H-SiC", "host": "Ge", "guest": "B", "share": 0.3, "nitrogen": 0.3}, "what": "one periodic stack of amorphous Ge₀.₇B₀.₃O₁.₁₃N₀.₄₈ and 4H-SiC(0001), with two interfaces", "formula": "B14C120Ge33H24N26O60Si120", "method": "Quenched from the melt with the learned potential PET-MAD, and partly relaxed in r²SCAN with the channel's inner planes held. The barriers use this stack's line-up, HSE06 edges for the channel, and dielectric-dependent PBE0 edges for the vibrating glass. The channel is two mirrored halves, whose backs are capped with hydrogen and face each other across a gap.", "check_against_measurements": {"summary": "Barriers for holes were compared with 18 photoemission values from three groups, mostly of simple oxides on GaN. A change of insulator within one group's values was 0.63 eV off, against 1.03 eV for predicting no change, but among the metal oxides alone it was hardly better than predicting no change. Barriers for electrons failed the same check (1.6 eV off, no better than no change), and oxynitrides, the interface's own dipole and the other properties are unchecked.", "properties": {"barrier for holes": {"bar": "missed, with an error in a change of 0.63 eV, where 0.5 was allowed and predicting no change gives 1.03", "least_change_taken_as_resolved": "0.65 eV"}}, "failed": {"barrier for electrons": "an error in a change of 1.63 eV, against a bar of 0.50 and 1.60 for predicting no change"}}, "known_limit": "Against 12 measured cases on GaN and SiC, ten of this method's conduction edges were within about 0.8 eV, as often high as low. MgO's was about 3 eV too low, and that of an oxide of Al and Ti 1.5 eV too high. So a change in the barrier for electrons between insulators was no better than predicting none.", "caveats": ["By our own rule, a cell is partly crystallised if its cations' strongest Bragg peak is over half a perfect crystal's. Glassy ones have 0.15 to 0.4 of it, and some lie between.", "The hybrid's gaps of these glasses can miss those of real films by about 2 eV either way. Silica's is 9.9 eV against a measured 8.9 (Afanas'ev and Stesmans, 2000), and MgO's barriers on GaN are 2.3 eV for holes and 0.1 for electrons, against a measured 1.2 and 2.8 (Supardan and colleagues, 2019)."], "quench_ps": 13.8, "partly_crystallised": false, "strongest_bragg_peak_of_the_cations": 0.172, "barriers_ev": {"electrons": -0.222, "holes": 2.402}, "r2scan_gap_at_one_k_point_ev": 1.21, "largest_force_left_ev_angstrom": 0.076, "structure_from_learned_potential": {"lattice_angstrom": [[9.228, 5.328, 0.0], [-9.228, 5.328, 0.0], [0.0, 0.0, 47.521]], "sites_fractional": [["Si", 0.001, 0.5039, 0.5751], ["Si", 0.1658, 0.831, 0.5758], ["Si", 0.0092, 0.9998, 0.5784], ["Si", 0.1671, 0.3327, 0.5756], ["Si", 0.3329, 0.6704, 0.5742], ["Si", 0.3299, 0.1631, 0.5766], ["Si", 0.4983, 0.5053, 0.5777], ["Si", 0.6766, 0.8335, 0.5762], ["Si", 0.4998, 0.9974, 0.5785], ["Si", 0.6692, 0.3349, 0.5764], ["Si", 0.8311, 0.66, 0.5771], ["Si", 0.834, 0.1682, 0.5787], ["C", 0.1667, 0.6675, 0.5614], ["C", 0.3349, 0.9989, 0.5638], ["C", 0.1673, 0.166, 0.5628], ["C", 0.3323, 0.5009, 0.5629], ["C", 0.5067, 0.8356, 0.5637], ["C", 0.4983, 0.3343, 0.5654], ["C", 0.6666, 0.664, 0.5631], ["C", 0.8413, 0.0043, 0.5653], ["C", 0.6656, 0.1643, 0.5647], ["C", 0.8327, 0.498, 0.562], ["C", 0.9982, 0.8307, 0.5639], ["C", 0.999, 0.3328, 0.5641], ["Si", 0.1663, 0.6669, 0.5228], ["Si", 0.334, 0.9998, 0.5239], ["Si", 0.1664, 0.166, 0.5236], ["Si", 0.3333, 0.5, 0.5235], ["Si", 0.5016, 0.8343, 0.5238], ["Si", 0.4995, 0.3338, 0.5245], ["Si", 0.6663, 0.6657, 0.5237], ["Si", 0.8354, 0.0013, 0.5245], ["Si", 0.6663, 0.1658, 0.5244], ["Si", 0.8331, 0.4999, 0.5232], ["Si", 0.9993, 0.8328, 0.5241], ["Si", 0.9992, 0.3327, 0.524], ["C", 0.1667, 0.5, 0.5106], ["C", 0.3333, 0.8333, 0.5106], ["C", 0.1667, 1.0, 0.5106], ["C", 0.3333, 0.3333, 0.5106], ["C", 0.5, 0.6667, 0.5106], ["C", 0.5, 0.1667, 0.5106], ["C", 0.6667, 0.5, 0.5106], ["C", 0.8333, 0.8333, 0.5106], ["C", 0.6667, 1.0, 0.5106], ["C", 0.8333, 0.3333, 0.5106], ["C", 0.0, 0.6667, 0.5106], ["C", 0.0, 0.1667, 0.5106], ["Si", 0.1667, 0.5, 0.4707], ["Si", 0.3333, 0.8333, 0.4707], ["Si", 0.1667, 1.0, 0.4707], ["Si", 0.3333, 0.3333, 0.4707], ["Si", 0.5, 0.6667, 0.4707], ["Si", 0.5, 0.1667, 0.4707], ["Si", 0.6667, 0.5, 0.4707], ["Si", 0.8333, 0.8333, 0.4707], ["Si", 0.6667, 1.0, 0.4707], ["Si", 0.8333, 0.3333, 0.4707], ["Si", 0.0, 0.6667, 0.4707], ["Si", 0.0, 0.1667, 0.4707], ["C", 0.1667, 0.6667, 0.4574], ["C", 0.3333, 0.0, 0.4574], ["C", 0.1667, 0.1667, 0.4574], ["C", 0.3333, 0.5, 0.4574], ["C", 0.5, 0.8333, 0.4574], ["C", 0.5, 0.3333, 0.4574], ["C", 0.6667, 0.6667, 0.4574], ["C", 0.8333, 0.0, 0.4574], ["C", 0.6667, 0.1667, 0.4574], ["C", 0.8333, 0.5, 0.4574], ["C", 0.0, 0.8333, 0.4574], ["C", 0.0, 0.3333, 0.4574], ["Si", 0.1667, 0.6667, 0.4177], ["Si", 0.3333, 0.0, 0.4177], ["Si", 0.1667, 0.1667, 0.4177], ["Si", 0.3333, 0.5, 0.4177], ["Si", 0.5, 0.8333, 0.4177], ["Si", 0.5, 0.3333, 0.4177], ["Si", 0.6667, 0.6667, 0.4177], ["Si", 0.8333, 0.0, 0.4177], ["Si", 0.6667, 0.1667, 0.4177], ["Si", 0.8333, 0.5, 0.4177], ["Si", 0.0, 0.8333, 0.4177], ["Si", 0.0, 0.3333, 0.4177], ["C", 1.0, 0.5, 0.4046], ["C", 0.1667, 0.8333, 0.4046], ["C", 0.0, 0.0, 0.4046], ["C", 0.1667, 0.3333, 0.4046], ["C", 0.3333, 0.6667, 0.4046], ["C", 0.3333, 0.1667, 0.4046], ["C", 0.5, 0.5, 0.4046], ["C", 0.6667, 0.8333, 0.4046], ["C", 0.5, 1.0, 0.4046], ["C", 0.6667, 0.3333, 0.4046], ["C", 0.8333, 0.6667, 0.4046], ["C", 0.8333, 0.1667, 0.4046], ["Si", 1.0, 0.5, 0.3647], ["Si", 0.1667, 0.8333, 0.3647], ["Si", 0.0, 0.0, 0.3647], ["Si", 0.1667, 0.3333, 0.3647], ["Si", 0.3333, 0.6667, 0.3647], ["Si", 0.3333, 0.1667, 0.3647], ["Si", 0.5, 0.5, 0.3647], ["Si", 0.6667, 0.8333, 0.3647], ["Si", 0.5, 1.0, 0.3647], ["Si", 0.6667, 0.3333, 0.3647], ["Si", 0.8333, 0.6667, 0.3647], ["Si", 0.8333, 0.1667, 0.3647], ["C", 0.1667, 0.6667, 0.3515], ["C", 0.3333, 0.0, 0.3515], ["C", 0.1667, 0.1667, 0.3515], ["C", 0.3333, 0.5, 0.3515], ["C", 0.5, 0.8333, 0.3515], ["C", 0.5, 0.3333, 0.3515], ["C", 0.6667, 0.6667, 0.3515], ["C", 0.8333, 0.0, 0.3515], ["C", 0.6667, 0.1667, 0.3515], ["C", 0.8333, 0.5, 0.3515], ["C", 0.0, 0.8333, 0.3515], ["C", 0.0, 0.3333, 0.3515], ["H", 0.1667, 0.6667, 0.3289], ["H", 0.3333, 0.0, 0.3289], ["H", 0.1667, 0.1667, 0.3289], ["H", 0.3333, 0.5, 0.3289], ["H", 0.5, 0.8333, 0.3289], ["H", 0.5, 0.3333, 0.3289], ["H", 0.6667, 0.6667, 0.3289], ["H", 0.8333, 0.0, 0.3289], ["H", 0.6667, 0.1667, 0.3289], ["H", 0.8333, 0.5, 0.3289], ["H", 0.0, 0.8333, 0.3289], ["H", 0.0, 0.3333, 0.3289], ["Si", 0.0055, 0.5047, 0.0003], ["Si", 0.1612, 0.8328, 0.0008], ["Si", 0.9893, 0.9922, 0.0005], ["Si", 0.1671, 0.3343, 0.999], ["Si", 0.3356, 0.6738, 0.0003], ["Si", 0.3296, 0.1664, 0.9988], ["Si", 0.4965, 0.5067, 0.9977], ["Si", 0.6638, 0.8382, 0.9997], ["Si", 0.4986, 0.0047, 0.0009], ["Si", 0.6739, 0.3431, 0.9983], ["Si", 0.8275, 0.6652, 0.0029], ["Si", 0.8379, 0.1615, 0.9966], ["C", 0.1687, 0.6705, 0.0139], ["C", 0.33, 0.0019, 0.0131], ["C", 0.1619, 0.1646, 0.0122], ["C", 0.3312, 0.5029, 0.013], ["C", 0.4995, 0.8381, 0.0141], ["C", 0.5005, 0.3374, 0.0106], ["C", 0.6615, 0.6696, 0.0131], ["C", 0.8294, 0.9989, 0.0141], ["C", 0.6711, 0.1723, 0.0107], ["C", 0.8365, 0.5019, 0.0143], ["C", 0.9961, 0.8318, 0.0145], ["C", 0.9997, 0.3333, 0.0117], ["Si", 0.1672, 0.6672, 0.0532], ["Si", 0.3327, 0.0005, 0.0529], ["Si", 0.1657, 0.1664, 0.0524], ["Si", 0.333, 0.5005, 0.0526], ["Si", 0.5, 0.8339, 0.0532], ["Si", 0.5003, 0.3343, 0.0518], ["Si", 0.665, 0.6672, 0.0529], ["Si", 0.8324, 1.0, 0.053], ["Si", 0.6685, 0.1683, 0.0518], ["Si", 0.8339, 0.4997, 0.0534], ["Si", 0.9995, 0.8333, 0.0535], ["Si", 0.9996, 0.3327, 0.0521], ["C", 0.1667, 0.5, 0.0661], ["C", 0.3333, 0.8333, 0.0661], ["C", 0.1667, 1.0, 0.0661], ["C", 0.3333, 0.3333, 0.0661], ["C", 0.5, 0.6667, 0.0661], ["C", 0.5, 0.1667, 0.0661], ["C", 0.6667, 0.5, 0.0661], ["C", 0.8333, 0.8333, 0.0661], ["C", 0.6667, 1.0, 0.0661], ["C", 0.8333, 0.3333, 0.0661], ["C", 0.0, 0.6667, 0.0661], ["C", 0.0, 0.1667, 0.0661], ["Si", 0.1667, 0.5, 0.106], ["Si", 0.3333, 0.8333, 0.106], ["Si", 0.1667, 1.0, 0.106], ["Si", 0.3333, 0.3333, 0.106], ["Si", 0.5, 0.6667, 0.106], ["Si", 0.5, 0.1667, 0.106], ["Si", 0.6667, 0.5, 0.106], ["Si", 0.8333, 0.8333, 0.106], ["Si", 0.6667, 1.0, 0.106], ["Si", 0.8333, 0.3333, 0.106], ["Si", 0.0, 0.6667, 0.106], ["Si", 0.0, 0.1667, 0.106], ["C", 0.1667, 0.6667, 0.1192], ["C", 0.3333, 0.0, 0.1192], ["C", 0.1667, 0.1667, 0.1192], ["C", 0.3333, 0.5, 0.1192], ["C", 0.5, 0.8333, 0.1192], ["C", 0.5, 0.3333, 0.1192], ["C", 0.6667, 0.6667, 0.1192], ["C", 0.8333, 0.0, 0.1192], ["C", 0.6667, 0.1667, 0.1192], ["C", 0.8333, 0.5, 0.1192], ["C", 0.0, 0.8333, 0.1192], ["C", 0.0, 0.3333, 0.1192], ["Si", 0.1667, 0.6667, 0.159], ["Si", 0.3333, 0.0, 0.159], ["Si", 0.1667, 0.1667, 0.159], ["Si", 0.3333, 0.5, 0.159], ["Si", 0.5, 0.8333, 0.159], ["Si", 0.5, 0.3333, 0.159], ["Si", 0.6667, 0.6667, 0.159], ["Si", 0.8333, 0.0, 0.159], ["Si", 0.6667, 0.1667, 0.159], ["Si", 0.8333, 0.5, 0.159], ["Si", 0.0, 0.8333, 0.159], ["Si", 0.0, 0.3333, 0.159], ["C", 1.0, 0.5, 0.1721], ["C", 0.1667, 0.8333, 0.1721], ["C", 0.0, 0.0, 0.1721], ["C", 0.1667, 0.3333, 0.1721], ["C", 0.3333, 0.6667, 0.1721], ["C", 0.3333, 0.1667, 0.1721], ["C", 0.5, 0.5, 0.1721], ["C", 0.6667, 0.8333, 0.1721], ["C", 0.5, 1.0, 0.1721], ["C", 0.6667, 0.3333, 0.1721], ["C", 0.8333, 0.6667, 0.1721], ["C", 0.8333, 0.1667, 0.1721], ["Si", 1.0, 0.5, 0.2119], ["Si", 0.1667, 0.8333, 0.2119], ["Si", 0.0, 0.0, 0.2119], ["Si", 0.1667, 0.3333, 0.2119], ["Si", 0.3333, 0.6667, 0.2119], ["Si", 0.3333, 0.1667, 0.2119], ["Si", 0.5, 0.5, 0.2119], ["Si", 0.6667, 0.8333, 0.2119], ["Si", 0.5, 1.0, 0.2119], ["Si", 0.6667, 0.3333, 0.2119], ["Si", 0.8333, 0.6667, 0.2119], ["Si", 0.8333, 0.1667, 0.2119], ["C", 0.1667, 0.6667, 0.2252], ["C", 0.3333, 0.0, 0.2252], ["C", 0.1667, 0.1667, 0.2252], ["C", 0.3333, 0.5, 0.2252], ["C", 0.5, 0.8333, 0.2252], ["C", 0.5, 0.3333, 0.2252], ["C", 0.6667, 0.6667, 0.2252], ["C", 0.8333, 0.0, 0.2252], ["C", 0.6667, 0.1667, 0.2252], ["C", 0.8333, 0.5, 0.2252], ["C", 0.0, 0.8333, 0.2252], ["C", 0.0, 0.3333, 0.2252], ["H", 0.1667, 0.6667, 0.2477], ["H", 0.3333, 0.0, 0.2477], ["H", 0.1667, 0.1667, 0.2477], ["H", 0.3333, 0.5, 0.2477], ["H", 0.5, 0.8333, 0.2477], ["H", 0.5, 0.3333, 0.2477], ["H", 0.6667, 0.6667, 0.2477], ["H", 0.8333, 0.0, 0.2477], ["H", 0.6667, 0.1667, 0.2477], ["H", 0.8333, 0.5, 0.2477], ["H", 0.0, 0.8333, 0.2477], ["H", 0.0, 0.3333, 0.2477], ["O", 0.2529, 0.524, 0.9133], ["Ge", 0.665, 0.3606, 0.8733], ["O", 0.5117, 0.7902, 0.6451], ["O", 0.6516, 0.8499, 0.965], ["O", 0.1845, 0.3222, 0.7225], ["O", 0.9611, 0.9557, 0.9672], ["O", 0.5567, 0.4925, 0.8189], ["O", 0.1366, 0.8536, 0.8521], ["Ge", 0.2054, 0.1694, 0.7257], ["O", 0.3723, 0.4112, 0.7857], ["O", 0.352, 0.3466, 0.9194], ["N", 0.0052, 0.528, 0.6105], ["Ge", 0.5922, 0.6853, 0.7021], ["N", 0.4129, 0.9439, 0.6793], ["Ge", 0.7605, 0.1639, 0.698], ["N", 0.8045, 0.8368, 0.9112], ["O", 0.6743, 0.6646, 0.7699], ["Ge", 0.1419, 0.9585, 0.7754], ["O", 0.1404, 0.8234, 0.9667], ["Ge", 0.7795, 0.8882, 0.8751], ["B", 0.4575, 0.5117, 0.805], ["Ge", 0.5204, 0.058, 0.6498], ["N", 0.6406, 0.4943, 0.8946], ["Ge", 0.787, 0.1005, 0.796], ["N", 0.432, 0.6334, 0.813], ["Ge", 0.0658, 0.6739, 0.944], ["N", 0.3478, 0.6855, 0.9633], ["Ge", 0.8054, 0.6638, 0.906], ["Ge", 0.2484, 0.6062, 0.6832], ["Ge", 0.5545, 0.9634, 0.7459], ["O", 0.1098, 0.4798, 0.7051], ["Ge", 0.2239, 0.2143, 0.9427], ["Ge", 0.321, 0.5147, 0.9475], ["O", 0.3838, 0.958, 0.7447], ["O", 0.7628, 0.4623, 0.8437], ["B", 0.8004, 0.4148, 0.7262], ["N", 0.4859, 0.5258, 0.6142], ["O", 0.7079, 0.8308, 0.61], ["O", 0.521, 0.5256, 0.7232], ["O", 0.0933, 0.6251, 0.8705], ["O", 0.7851, 0.5369, 0.7247], ["Ge", 0.8347, 0.4816, 0.6293], ["O", 0.3499, 0.1841, 0.7056], ["N", 0.6669, 0.7188, 0.8548], ["O", 0.918, 0.7812, 0.6753], ["O", 0.7324, 0.2663, 0.8915], ["N", 0.4924, 0.9687, 0.6156], ["B", 0.0765, 0.3398, 0.7108], ["O", 0.8678, 0.3485, 0.6496], ["N", 0.6835, 0.1059, 0.7662], ["B", 0.1782, 0.0349, 0.6252], ["N", 0.623, 0.9782, 0.7101], ["O", 0.3188, 0.1564, 0.9644], ["Ge", 0.4732, 0.6522, 0.8525], ["Ge", 0.4435, 0.3926, 0.8875], ["O", 0.8655, 0.3978, 0.7496], ["O", 0.1665, 0.8288, 0.6104], ["Ge", 0.708, 0.0971, 0.8999], ["O", 0.7952, 0.5364, 0.6609], ["O", 0.9412, 0.2222, 0.7044], ["O", 0.0593, 0.9769, 0.8057], ["Ge", 0.1641, 0.6716, 0.6264], ["O", 0.7139, 0.1078, 0.6598], ["Ge", 0.5006, 0.859, 0.9494], ["O", 0.1219, 0.8485, 0.711], ["B", 0.3277, 0.8621, 0.7667], ["N", 0.407, 0.7497, 0.8735], ["N", 0.5365, 0.9332, 0.914], ["O", 0.4919, 0.9987, 0.9667], ["O", 0.969, 0.8533, 0.7585], ["O", 0.7083, 0.3839, 0.9637], ["O", 0.3051, 0.1383, 0.611], ["B", 0.4479, 0.8183, 0.6231], ["O", 0.0849, 0.089, 0.9225], ["O", 0.412, 0.1807, 0.8149], ["O", 0.0331, 0.0405, 0.714], ["Ge", 0.3132, 0.4242, 0.6332], ["Ge", 0.9026, 0.0151, 0.937], ["B", 0.8151, 0.218, 0.639], ["Ge", 0.8325, 0.8052, 0.7855], ["O", 0.3717, 0.4729, 0.8647], ["N", 0.426, 0.8044, 0.7726], ["O", 0.5218, 0.2204, 0.6553], ["N", 0.3293, 0.6942, 0.6094], ["O", 0.7644, 0.7989, 0.7192], ["N", 0.1869, 0.3407, 0.9627], ["Ge", 0.7255, 0.6035, 0.8372], ["Ge", 0.2366, 0.6546, 0.8936], ["O", 0.686, 0.3394, 0.6104], ["N", 0.2544, 0.1374, 0.7612], ["N", 0.8331, 0.2758, 0.8086], ["N", 0.1617, 0.696, 0.6641], ["O", 0.2313, 0.1533, 0.8484], ["Ge", 0.3542, 0.1881, 0.6687], ["Ge", 0.0841, 0.9814, 0.8427], ["O", 0.8603, 0.7103, 0.8126], ["O", 0.8557, 0.1375, 0.9635], ["O", 0.0464, 0.9988, 0.6126], ["O", 0.327, 0.3299, 0.6613], ["B", 0.4304, 0.7218, 0.7933], ["N", 0.4347, 0.7271, 0.6995], ["Ge", 0.739, 0.2984, 0.7769], ["O", 0.8142, 0.6328, 0.6108], ["B", 0.4862, 0.8802, 0.6943], ["O", 0.8049, 0.64, 0.9691], ["N", 0.469, 0.2604, 0.8661], ["O", 0.0247, 0.5216, 0.966], ["B", 0.7933, 0.6579, 0.6678], ["O", 0.2418, 0.5105, 0.653], ["O", 0.9368, 0.9902, 0.8548], ["B", 0.3737, 0.1977, 0.8424], ["Ge", 0.4114, 0.2662, 0.7829], ["Ge", 0.9504, 0.8529, 0.7102], ["O", 0.8713, 0.1185, 0.9106], ["O", 0.9136, 0.7038, 0.8737], ["B", 0.5262, 0.8749, 0.8859], ["O", 0.7326, 0.3084, 0.706], ["N", 0.5947, 0.3491, 0.7675], ["O", 0.1707, 0.3258, 0.6099], ["O", 0.485, 0.5217, 0.9633], ["B", 0.0486, 0.7252, 0.8662], ["Ge", 0.6447, 0.5202, 0.7473], ["Ge", 0.6019, 0.6926, 0.6342], ["O", 0.2037, 0.7548, 0.9188], ["N", 0.6542, 0.6589, 0.6678], ["B", 0.7906, 0.5234, 0.954], ["O", 0.7787, 0.9324, 0.795], ["N", 0.8822, 0.5785, 0.9282], ["Ge", 0.2071, 0.8739, 0.6774], ["N", 0.6606, 0.9675, 0.8699], ["O", 0.2115, 0.841, 0.7818], ["O", 0.8272, 0.1664, 0.6135], ["N", 0.2066, 0.0156, 0.6551]]}, "structure_after_r2scan": {"lattice_angstrom": [[9.228, 5.328, 0.0], [-9.228, 5.328, 0.0], [0.0, 0.0, 47.521]], "sites_fractional": [["Si", 0.0007, 0.503, 0.5751], ["Si", 0.1652, 0.8304, 0.576], ["Si", 0.0083, 0.9986, 0.5785], ["Si", 0.1669, 0.3314, 0.5756], ["Si", 0.3323, 0.6691, 0.5744], ["Si", 0.3297, 0.1623, 0.5767], ["Si", 0.4981, 0.5042, 0.5776], ["Si", 0.6763, 0.8326, 0.5762], ["Si", 0.4993, 0.9966, 0.5784], ["Si", 0.6687, 0.3337, 0.5765], ["Si", 0.8302, 0.6593, 0.5772], ["Si", 0.834, 0.1674, 0.5784], ["C", 0.1665, 0.6669, 0.5616], ["C", 0.3344, 0.9983, 0.5639], ["C", 0.167, 0.1652, 0.563], ["C", 0.3318, 0.4998, 0.563], ["C", 0.5064, 0.8345, 0.5639], ["C", 0.4983, 0.3332, 0.5656], ["C", 0.6666, 0.6637, 0.5632], ["C", 0.8407, 0.0035, 0.5654], ["C", 0.6654, 0.1637, 0.5648], ["C", 0.8322, 0.4972, 0.5622], ["C", 0.9976, 0.8297, 0.5641], ["C", 0.9993, 0.3323, 0.5642], ["Si", 0.1662, 0.6667, 0.5228], ["Si", 0.3338, 0.9996, 0.5239], ["Si", 0.1663, 0.1658, 0.5236], ["Si", 0.3331, 0.4998, 0.5235], ["Si", 0.5016, 0.834, 0.5238], ["Si", 0.4994, 0.3335, 0.5244], ["Si", 0.6663, 0.6655, 0.5237], ["Si", 0.8354, 0.0011, 0.5244], ["Si", 0.6662, 0.1656, 0.5243], ["Si", 0.8331, 0.4997, 0.5233], ["Si", 0.9991, 0.8325, 0.5241], ["Si", 0.9994, 0.3327, 0.5239], ["C", 0.1667, 0.5, 0.5106], ["C", 0.3333, 0.8333, 0.5106], ["C", 0.1667, 1.0, 0.5106], ["C", 0.3333, 0.3333, 0.5106], ["C", 0.5, 0.6667, 0.5106], ["C", 0.5, 0.1667, 0.5106], ["C", 0.6667, 0.5, 0.5106], ["C", 0.8333, 0.8333, 0.5106], ["C", 0.6667, 1.0, 0.5106], ["C", 0.8333, 0.3333, 0.5106], ["C", 0.0, 0.6667, 0.5106], ["C", 0.0, 0.1667, 0.5106], ["Si", 0.1667, 0.5, 0.4707], ["Si", 0.3333, 0.8333, 0.4707], ["Si", 0.1667, 1.0, 0.4707], ["Si", 0.3333, 0.3333, 0.4707], ["Si", 0.5, 0.6667, 0.4707], ["Si", 0.5, 0.1667, 0.4707], ["Si", 0.6667, 0.5, 0.4707], ["Si", 0.8333, 0.8333, 0.4707], ["Si", 0.6667, 1.0, 0.4707], ["Si", 0.8333, 0.3333, 0.4707], ["Si", 0.0, 0.6667, 0.4707], ["Si", 0.0, 0.1667, 0.4707], ["C", 0.1667, 0.6667, 0.4574], ["C", 0.3333, 0.0, 0.4574], ["C", 0.1667, 0.1667, 0.4574], ["C", 0.3333, 0.5, 0.4574], ["C", 0.5, 0.8333, 0.4574], ["C", 0.5, 0.3333, 0.4574], ["C", 0.6667, 0.6667, 0.4574], ["C", 0.8333, 0.0, 0.4574], ["C", 0.6667, 0.1667, 0.4574], ["C", 0.8333, 0.5, 0.4574], ["C", 0.0, 0.8333, 0.4574], ["C", 0.0, 0.3333, 0.4574], ["Si", 0.1667, 0.6667, 0.4177], ["Si", 0.3333, 0.0, 0.4177], ["Si", 0.1667, 0.1667, 0.4177], ["Si", 0.3333, 0.5, 0.4177], ["Si", 0.5, 0.8333, 0.4177], ["Si", 0.5, 0.3333, 0.4177], ["Si", 0.6667, 0.6667, 0.4177], ["Si", 0.8333, 0.0, 0.4177], ["Si", 0.6667, 0.1667, 0.4177], ["Si", 0.8333, 0.5, 0.4177], ["Si", 0.0, 0.8333, 0.4177], ["Si", 0.0, 0.3333, 0.4177], ["C", 1.0, 0.5, 0.4046], ["C", 0.1667, 0.8333, 0.4046], ["C", 0.0, 0.0, 0.4046], ["C", 0.1667, 0.3333, 0.4046], ["C", 0.3333, 0.6667, 0.4046], ["C", 0.3333, 0.1667, 0.4046], ["C", 0.5, 0.5, 0.4046], ["C", 0.6667, 0.8333, 0.4046], ["C", 0.5, 1.0, 0.4046], ["C", 0.6667, 0.3333, 0.4046], ["C", 0.8333, 0.6667, 0.4046], ["C", 0.8333, 0.1667, 0.4046], ["Si", 1.0, 0.5, 0.3647], ["Si", 0.1667, 0.8333, 0.3647], ["Si", 0.0, 0.0, 0.3647], ["Si", 0.1667, 0.3333, 0.3647], ["Si", 0.3333, 0.6667, 0.3647], ["Si", 0.3333, 0.1667, 0.3647], ["Si", 0.5, 0.5, 0.3647], ["Si", 0.6667, 0.8333, 0.3647], ["Si", 0.5, 1.0, 0.3647], ["Si", 0.6667, 0.3333, 0.3647], ["Si", 0.8333, 0.6667, 0.3647], ["Si", 0.8333, 0.1667, 0.3647], ["C", 0.1667, 0.6667, 0.3515], ["C", 0.3333, 0.0, 0.3515], ["C", 0.1667, 0.1667, 0.3515], ["C", 0.3333, 0.5, 0.3515], ["C", 0.5, 0.8333, 0.3515], ["C", 0.5, 0.3333, 0.3515], ["C", 0.6667, 0.6667, 0.3515], ["C", 0.8333, 0.0, 0.3515], ["C", 0.6667, 0.1667, 0.3515], ["C", 0.8333, 0.5, 0.3515], ["C", 0.0, 0.8333, 0.3515], ["C", 0.0, 0.3333, 0.3515], ["H", 0.1667, 0.6667, 0.3289], ["H", 0.3333, 0.0, 0.3289], ["H", 0.1667, 0.1667, 0.3289], ["H", 0.3333, 0.5, 0.3289], ["H", 0.5, 0.8333, 0.3289], ["H", 0.5, 0.3333, 0.3289], ["H", 0.6667, 0.6667, 0.3289], ["H", 0.8333, 0.0, 0.3289], ["H", 0.6667, 0.1667, 0.3289], ["H", 0.8333, 0.5, 0.3289], ["H", 0.0, 0.8333, 0.3289], ["H", 0.0, 0.3333, 0.3289], ["Si", 0.006, 0.5032, 0.0007], ["Si", 0.1619, 0.8318, 0.0009], ["Si", 0.9905, 0.9911, 0.0009], ["Si", 0.1676, 0.3327, 0.9992], ["Si", 0.3356, 0.6728, 0.0007], ["Si", 0.3304, 0.165, 0.9992], ["Si", 0.4976, 0.5053, 0.998], ["Si", 0.6648, 0.8372, 1.0], ["Si", 0.4991, 0.004, 0.0009], ["Si", 0.6741, 0.3414, 0.9985], ["Si", 0.8282, 0.6644, 0.0028], ["Si", 0.839, 0.1604, 0.9967], ["C", 0.1689, 0.6696, 0.014], ["C", 0.3309, 0.0009, 0.0131], ["C", 0.1627, 0.1635, 0.0123], ["C", 0.332, 0.502, 0.0129], ["C", 0.5002, 0.8375, 0.014], ["C", 0.5011, 0.3363, 0.0106], ["C", 0.6626, 0.6688, 0.0131], ["C", 0.8305, 0.9982, 0.0141], ["C", 0.6716, 0.171, 0.0106], ["C", 0.837, 0.5011, 0.0142], ["C", 0.9969, 0.8306, 0.0144], ["C", 0.0001, 0.3321, 0.0117], ["Si", 0.1672, 0.6671, 0.0533], ["Si", 0.3326, 0.0001, 0.0529], ["Si", 0.1656, 0.166, 0.0525], ["Si", 0.333, 0.5003, 0.0527], ["Si", 0.5, 0.8339, 0.0533], ["Si", 0.5004, 0.3341, 0.0519], ["Si", 0.6652, 0.6672, 0.0529], ["Si", 0.8324, 0.9997, 0.0531], ["Si", 0.6686, 0.1681, 0.0519], ["Si", 0.8341, 0.4996, 0.0533], ["Si", 0.9994, 0.8328, 0.0536], ["Si", 0.9996, 0.3325, 0.0522], ["C", 0.1667, 0.5, 0.0661], ["C", 0.3333, 0.8333, 0.0661], ["C", 0.1667, 1.0, 0.0661], ["C", 0.3333, 0.3333, 0.0661], ["C", 0.5, 0.6667, 0.0661], ["C", 0.5, 0.1667, 0.0661], ["C", 0.6667, 0.5, 0.0661], ["C", 0.8333, 0.8333, 0.0661], ["C", 0.6667, 1.0, 0.0661], ["C", 0.8333, 0.3333, 0.0661], ["C", 0.0, 0.6667, 0.0661], ["C", 0.0, 0.1667, 0.0661], ["Si", 0.1667, 0.5, 0.106], ["Si", 0.3333, 0.8333, 0.106], ["Si", 0.1667, 1.0, 0.106], ["Si", 0.3333, 0.3333, 0.106], ["Si", 0.5, 0.6667, 0.106], ["Si", 0.5, 0.1667, 0.106], ["Si", 0.6667, 0.5, 0.106], ["Si", 0.8333, 0.8333, 0.106], ["Si", 0.6667, 1.0, 0.106], ["Si", 0.8333, 0.3333, 0.106], ["Si", 0.0, 0.6667, 0.106], ["Si", 0.0, 0.1667, 0.106], ["C", 0.1667, 0.6667, 0.1192], ["C", 0.3333, 0.0, 0.1192], ["C", 0.1667, 0.1667, 0.1192], ["C", 0.3333, 0.5, 0.1192], ["C", 0.5, 0.8333, 0.1192], ["C", 0.5, 0.3333, 0.1192], ["C", 0.6667, 0.6667, 0.1192], ["C", 0.8333, 0.0, 0.1192], ["C", 0.6667, 0.1667, 0.1192], ["C", 0.8333, 0.5, 0.1192], ["C", 0.0, 0.8333, 0.1192], ["C", 0.0, 0.3333, 0.1192], ["Si", 0.1667, 0.6667, 0.159], ["Si", 0.3333, 0.0, 0.159], ["Si", 0.1667, 0.1667, 0.159], ["Si", 0.3333, 0.5, 0.159], ["Si", 0.5, 0.8333, 0.159], ["Si", 0.5, 0.3333, 0.159], ["Si", 0.6667, 0.6667, 0.159], ["Si", 0.8333, 0.0, 0.159], ["Si", 0.6667, 0.1667, 0.159], ["Si", 0.8333, 0.5, 0.159], ["Si", 0.0, 0.8333, 0.159], ["Si", 0.0, 0.3333, 0.159], ["C", 1.0, 0.5, 0.1721], ["C", 0.1667, 0.8333, 0.1721], ["C", 0.0, 0.0, 0.1721], ["C", 0.1667, 0.3333, 0.1721], ["C", 0.3333, 0.6667, 0.1721], ["C", 0.3333, 0.1667, 0.1721], ["C", 0.5, 0.5, 0.1721], ["C", 0.6667, 0.8333, 0.1721], ["C", 0.5, 1.0, 0.1721], ["C", 0.6667, 0.3333, 0.1721], ["C", 0.8333, 0.6667, 0.1721], ["C", 0.8333, 0.1667, 0.1721], ["Si", 1.0, 0.5, 0.2119], ["Si", 0.1667, 0.8333, 0.2119], ["Si", 0.0, 0.0, 0.2119], ["Si", 0.1667, 0.3333, 0.2119], ["Si", 0.3333, 0.6667, 0.2119], ["Si", 0.3333, 0.1667, 0.2119], ["Si", 0.5, 0.5, 0.2119], ["Si", 0.6667, 0.8333, 0.2119], ["Si", 0.5, 1.0, 0.2119], ["Si", 0.6667, 0.3333, 0.2119], ["Si", 0.8333, 0.6667, 0.2119], ["Si", 0.8333, 0.1667, 0.2119], ["C", 0.1667, 0.6667, 0.2252], ["C", 0.3333, 0.0, 0.2252], ["C", 0.1667, 0.1667, 0.2252], ["C", 0.3333, 0.5, 0.2252], ["C", 0.5, 0.8333, 0.2252], ["C", 0.5, 0.3333, 0.2252], ["C", 0.6667, 0.6667, 0.2252], ["C", 0.8333, 0.0, 0.2252], ["C", 0.6667, 0.1667, 0.2252], ["C", 0.8333, 0.5, 0.2252], ["C", 0.0, 0.8333, 0.2252], ["C", 0.0, 0.3333, 0.2252], ["H", 0.1667, 0.6667, 0.2477], ["H", 0.3333, 0.0, 0.2477], ["H", 0.1667, 0.1667, 0.2477], ["H", 0.3333, 0.5, 0.2477], ["H", 0.5, 0.8333, 0.2477], ["H", 0.5, 0.3333, 0.2477], ["H", 0.6667, 0.6667, 0.2477], ["H", 0.8333, 0.0, 0.2477], ["H", 0.6667, 0.1667, 0.2477], ["H", 0.8333, 0.5, 0.2477], ["H", 0.0, 0.8333, 0.2477], ["H", 0.0, 0.3333, 0.2477], ["O", 0.2619, 0.5205, 0.9132], ["Ge", 0.6724, 0.3563, 0.8735], ["O", 0.5133, 0.7879, 0.6453], ["O", 0.6527, 0.8493, 0.9651], ["O", 0.1871, 0.3189, 0.7231], ["O", 0.9608, 0.951, 0.9675], ["O", 0.5653, 0.4882, 0.8194], ["O", 0.141, 0.8467, 0.8523], ["Ge", 0.2081, 0.1659, 0.726], ["O", 0.3798, 0.4057, 0.7862], ["O", 0.3574, 0.3391, 0.9191], ["N", 0.0046, 0.5287, 0.6107], ["Ge", 0.5949, 0.6827, 0.7023], ["N", 0.4152, 0.9414, 0.6793], ["Ge", 0.7659, 0.1616, 0.6973], ["N", 0.812, 0.8343, 0.9113], ["O", 0.6791, 0.6572, 0.7707], ["Ge", 0.1472, 0.9525, 0.7754], ["O", 0.1437, 0.8213, 0.9667], ["Ge", 0.7865, 0.8858, 0.8754], ["B", 0.4664, 0.5067, 0.8054], ["Ge", 0.5226, 0.0563, 0.6499], ["N", 0.6464, 0.4902, 0.8943], ["Ge", 0.7877, 0.0911, 0.7966], ["N", 0.4409, 0.6284, 0.8131], ["Ge", 0.0706, 0.6709, 0.9445], ["N", 0.3478, 0.6836, 0.9634], ["Ge", 0.8101, 0.6605, 0.9065], ["Ge", 0.25, 0.6033, 0.6833], ["Ge", 0.5605, 0.9565, 0.7454], ["O", 0.1122, 0.4758, 0.7053], ["Ge", 0.2277, 0.2126, 0.9429], ["Ge", 0.324, 0.514, 0.9483], ["O", 0.3894, 0.9498, 0.7445], ["O", 0.7706, 0.4575, 0.8438], ["B", 0.8072, 0.4111, 0.7269], ["N", 0.4859, 0.5251, 0.6143], ["O", 0.7088, 0.8304, 0.61], ["O", 0.5249, 0.5226, 0.7236], ["O", 0.0957, 0.6176, 0.8708], ["O", 0.7923, 0.5335, 0.7257], ["Ge", 0.8337, 0.4803, 0.6292], ["O", 0.3509, 0.1807, 0.7055], ["N", 0.6739, 0.7165, 0.8549], ["O", 0.9209, 0.7808, 0.6762], ["O", 0.7411, 0.263, 0.8915], ["N", 0.4939, 0.9671, 0.6159], ["B", 0.0804, 0.3362, 0.7107], ["O", 0.8667, 0.3461, 0.6497], ["N", 0.6862, 0.0978, 0.7666], ["B", 0.1776, 0.0328, 0.6252], ["N", 0.6277, 0.9754, 0.7095], ["O", 0.3199, 0.1529, 0.9647], ["Ge", 0.48, 0.6481, 0.8529], ["Ge", 0.4486, 0.3861, 0.8875], ["O", 0.8702, 0.3923, 0.7506], ["O", 0.1663, 0.8284, 0.6108], ["Ge", 0.7121, 0.0923, 0.9002], ["O", 0.7998, 0.5378, 0.6611], ["O", 0.9461, 0.2179, 0.7038], ["O", 0.0646, 0.9704, 0.8058], ["Ge", 0.1642, 0.6709, 0.6265], ["O", 0.7164, 0.1053, 0.6596], ["Ge", 0.5009, 0.8565, 0.9498], ["O", 0.1261, 0.8482, 0.7116], ["B", 0.3335, 0.8553, 0.7666], ["N", 0.4113, 0.7449, 0.8736], ["N", 0.5408, 0.9285, 0.914], ["O", 0.493, 0.9973, 0.9666], ["O", 0.9732, 0.8449, 0.7588], ["O", 0.7101, 0.3812, 0.9638], ["O", 0.3049, 0.1374, 0.6113], ["B", 0.4492, 0.8169, 0.6234], ["O", 0.0876, 0.086, 0.9231], ["O", 0.4177, 0.1729, 0.8148], ["O", 0.033, 0.0361, 0.7159], ["Ge", 0.3144, 0.4224, 0.633], ["Ge", 0.9064, 0.0148, 0.9379], ["B", 0.8168, 0.2171, 0.6386], ["Ge", 0.8379, 0.7982, 0.786], ["O", 0.379, 0.4678, 0.8645], ["N", 0.4319, 0.7974, 0.7725], ["O", 0.5247, 0.2185, 0.656], ["N", 0.3293, 0.6944, 0.6098], ["O", 0.7664, 0.7922, 0.7203], ["N", 0.1903, 0.3388, 0.9627], ["Ge", 0.7333, 0.6, 0.8384], ["Ge", 0.2405, 0.649, 0.8938], ["O", 0.6857, 0.3372, 0.6107], ["N", 0.2583, 0.1322, 0.7614], ["N", 0.8294, 0.2654, 0.8096], ["N", 0.1633, 0.6938, 0.6645], ["O", 0.2387, 0.1454, 0.8486], ["Ge", 0.3558, 0.187, 0.6685], ["Ge", 0.0898, 0.9751, 0.8429], ["O", 0.8669, 0.7062, 0.8134], ["O", 0.8595, 0.136, 0.9635], ["O", 0.0459, 0.9972, 0.6128], ["O", 0.3304, 0.3301, 0.6615], ["B", 0.4362, 0.7138, 0.7931], ["N", 0.4367, 0.7245, 0.6999], ["Ge", 0.7397, 0.2902, 0.7769], ["O", 0.811, 0.6304, 0.6111], ["B", 0.489, 0.8774, 0.694], ["O", 0.8046, 0.6364, 0.9689], ["N", 0.4769, 0.256, 0.8659], ["O", 0.028, 0.5185, 0.9662], ["B", 0.7967, 0.6584, 0.668], ["O", 0.2424, 0.5068, 0.6533], ["O", 0.9444, 0.9877, 0.855], ["B", 0.381, 0.1912, 0.8425], ["Ge", 0.4158, 0.2594, 0.7832], ["Ge", 0.9532, 0.8495, 0.7112], ["O", 0.8755, 0.1141, 0.9106], ["O", 0.917, 0.6983, 0.8736], ["B", 0.5303, 0.8699, 0.8861], ["O", 0.7389, 0.305, 0.7069], ["N", 0.5976, 0.3425, 0.7674], ["O", 0.1713, 0.3247, 0.6101], ["O", 0.4871, 0.521, 0.9633], ["B", 0.052, 0.7181, 0.8663], ["Ge", 0.6485, 0.515, 0.7473], ["Ge", 0.6042, 0.6914, 0.634], ["O", 0.207, 0.7499, 0.9186], ["N", 0.6583, 0.6604, 0.6679], ["B", 0.793, 0.5204, 0.9542], ["O", 0.7819, 0.9249, 0.7953], ["N", 0.8874, 0.5766, 0.9286], ["Ge", 0.2093, 0.8722, 0.6776], ["N", 0.6656, 0.9627, 0.87], ["O", 0.2188, 0.8371, 0.7819], ["O", 0.8293, 0.1659, 0.6134], ["N", 0.2082, 0.014, 0.6552]]}, "definitions": "The barrier for holes is the channel's valence edge less the insulator's, and that for electrons is the insulator's conduction edge less the channel's. By our own rule, the glass's valence edge passes over one filled level for every 20 anions, which in oxides usually puts it 0.2 to 0.7 eV under the highest, and with nitrogen can put it further. Its conduction edge passes over up to as many empty levels that are spread over fewer than ten atoms.", "run_times": ["r²SCAN and HSE06 on the channel's crystal (8 atoms): 8 s on 16 vCPUs (Intel Xeon).", "melt, quench and vibrations of the glass with PET-MAD, 6 runs (123 atoms): 2,557 to 3,940 s each on 4 vCPUs (AMD EPYC).", "r²SCAN relaxation of the glass in the DFT code, 6 runs (123 atoms): 211 to 598 s each on 16 vCPUs (Intel Xeon).", "levels of the glass in the DFT code, once with HSE06 and twice with dielectric-dependent PBE0, 6 runs (123 atoms): 546 to 910 s each on 16 vCPUs (Intel Xeon).", "melt and quench of the insulator on the channel with PET-MAD, 10 runs (301 atoms): 1,029 to 2,739 s each on 16 vCPUs (AMD EPYC, Intel Xeon).", "r²SCAN relaxation of the stack in the DFT code, 10 runs (397 atoms): 210 to 754 s each on 16 vCPUs (Intel Xeon)."]}